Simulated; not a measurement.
{"formula": "C14H14CdN4O4", "space_group": "Iba2", "property": "band gap", "method": {"name": "HSE06, without phonons or spin–orbit coupling, but for the values that name the coupling", "program": "dft", "known_error": "In our tests on 150 semiconductors to which it gave 1 to 4 eV, HSE06 missed the measured gap by 0.3 eV on average, and was up to about 1 eV too narrow in ionic ones."}, "notes": ["HSE06's band edges were sought on its k-mesh, at points where the ground state's bands lie at or near their edges, and where its own levels pointed to a narrower gap. So a place that symmetry doesn't fix is usually taken from those bands, and is only rough.", "Coordinates of k are in the reciprocal axes of the conventional cell."], "structure": {"cell": {"a": 11.687, "b": 17.653, "c": 6.847}, "sites": [["Cd", "4a", 0, 0, 0.0062], ["C", "8c", 0.0399, 0.2803, 0.0399], ["C", "8c", 0.0537, 0.3578, 0.0378], ["C", "8c", 0.0985, 0.1513, 0.1225], ["C", "8c", 0.122, 0.2328, 0.125], ["C", "8c", 0.1503, 0.3914, 0.1242], ["C", "8c", 0.2206, 0.2656, 0.2042], ["C", "8c", 0.2349, 0.3435, 0.2041], ["O", "8c", 0.0244, 0.1251, 0.0072], ["O", "8c", 0.128, 0.0305, 0.2576], ["N", "8c", 0.1571, 0.1056, 0.2419], ["N", "8c", 0.1601, 0.4686, 0.1359], ["H", "8c", -0.0112, 0.3933, 0.9712], ["H", "8c", 0.0357, 0.2551, 0.476], ["H", "8c", 0.1195, 0.4984, 0.0309], ["H", "8c", 0.1982, 0.1271, 0.3599], ["H", "8c", 0.1875, 0.1318, 0.7638], ["H", "8c", 0.2383, 0.4897, 0.1752], ["H", "8c", 0.2112, 0.2694, 0.7627]], "relaxed_in": "r²SCAN+rVV10", "starting_structure": "a measured one from the Crystallography Open Database"}, "values": {"band_gap_eV": 3.9, "gap_type": "indirect, but nearly direct", "valence_top_at": "Γ", "conduction_bottom_at": "near k = (0, 0, 0.5)", "least_direct_gap_eV": 3.92, "least_direct_gap_at": "near k = (0, 0, 0.45)", "band_gap_with_spin_orbit_eV": 3.9}, "ground_state": {"method": "r²SCAN+rVV10", "program": "dft", "energy_above_hull_meV_per_atom": 239, "band_gap_eV": 3.05, "magnetic_order": "none"}, "notes_on_the_results": {"notes": ["Spin–orbit coupling doesn't change the gap in r²SCAN on this structure, and so is taken not to change HSE06's."]}, "run_times": {"this_property": ["HSE06 single point with band energies (74 atoms, 16 k-points, bands at 7 k-points): 60 s on 32 vCPUs (AMD EPYC).", "r²SCAN single point, 2 runs (74 atoms): 11 s (16 k-points) and 23 s (72 k-points) on 16 vCPUs (AMD EPYC).", "r²SCAN single point with band energies, 2 runs (74 atoms, 16 k-points, bands at 37 k-points): 36 to 40 s each on 16 vCPUs (AMD EPYC).", "r²SCAN+SOC single point with band energies (74 atoms, 16 k-points, with a search for the band edges over many further k-points): 3.0 min on 16 vCPUs (AMD EPYC).", "Together these used 1.8 vCPU-hours.", "Of these, the runs added for a study of the band edges with spin–orbit coupling (methods run: r²SCAN, r²SCAN+SOC) used 78 vCPU-minutes.", "A calculation may also rest on runs that weren't added for it."]}}